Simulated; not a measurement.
{"formula": "Ba3MnPu2O9", "space_group": "P-3m1", "property": "refractive index and optical absorption", "method": {"name": "r²SCAN+U by independent particles, moved to HSE06's gap, without excitons, local fields, phonons or spin–orbit coupling", "program": "dft", "known_error": "We have no test on magnets, and in our tests on 54 other crystals with direct gaps over 1.2 eV, it missed the refractive index measured below the gap by 3% on average."}, "notes": ["Spin–orbit coupling, which is left out, splits a partly filled f shell, and may change the gap and this spectrum markedly.", "The onsets share the error of HSE06's gap. We have no test on such magnets, and in our tests on four magnetic dioxides of actinides HSE06 missed the measured gap by 0.3 eV on average.", "The remaining notes are on the crystal's structure and ground state.", "A partly filled 5f shell has several states in r²SCAN, and a calculation can end in one that is up to 0.1 eV per atom above the lowest, with another gap and another ranking of the magnetic orders.", "r²SCAN puts the filled 5f levels of plutonium too high and the empty ones too low, so the real gap may be much wider than r²SCAN's, as it was by 1.5 to 2 eV in our tests of three dioxides.", "r²SCAN+U can choose the wrong magnetic order, or give one to a crystal that really has none."], "caution": "Some of these results are doubtful; see the notes after them.", "structure": {"cell": {"a": 6.018, "c": 7.408}, "sites": [["Ba", "1a", 0, 0, 0], ["Ba", "2d", "1/3", "2/3", 0.3442], ["Mn", "1b", 0, 0, 0.5], ["Pu", "2d", "1/3", "2/3", 0.8236], ["O", "3e", 0.5, 0, 0], ["O", "6i", 0.1667, 0.8333, 0.6647]], "relaxed_in": "r²SCAN+U (U = 1.7 eV on Mn)", "starting_structure": "a calculated one from the Alexandria database"}, "values": {"refractive_index_at_long_wavelengths": 2.44, "electronic_permittivity": 5.95, "refractive_index_at_589_nm": 3.02, "refractive_index_at_589_nm_by_polarisation": {"across c": 2.99, "along c": 3.08}, "birefringence_at_long_wavelengths": 0.022, "birefringence_at_589_nm": 0.084, "abbe_number": null, "onset_of_direct_absorption_at_1_per_μm_eV": 1.84, "onset_above_band_gap_eV": 0.12, "onset_of_direct_absorption_at_10_per_μm_eV": 2.25, "direct_absorption_at_589_nm_per_μm": 0.55, "efficiency_of_an_ideal_solar_cell_0.5_μm_thick_by_direct_absorption_percent": 19.5}, "ground_state": {"method": "r²SCAN+U", "program": "dft", "energy_above_hull_meV_per_atom": 28, "magnetic_order": "antiferromagnetic"}, "notes_on_the_results": {"notes": ["Every transition is moved up by 1.07 eV, which makes the least direct gap 1.80 eV, as in HSE06. The band gap in HSE06 is 1.72 eV, and without phonons nothing is absorbed between the two.", "The transition across r²SCAN+U's least direct gap is forbidden or nearly so: its Kane energy 2|p|²/m is under 0.01 eV. No transition at that point up to 3.0 eV higher has a mean Kane energy of 1 eV.", "Some polarisation reaches 1 per μm at 1.82 eV, and at 2.03 eV all of them do, a spread of 0.21 eV. By axis, it is first reached at 1.82 eV across c and 2.01 eV along c. In between, the strongest absorption falls back to 0.40 per μm, at 1.92 eV.", "Up to 9 eV, the mean ε₂, smoothed by 0.1 eV, has peaks of 12 at 2.6 eV, 2.4 at 3.6 eV, 2.9 at 4.4 eV and 3.3 at 6.0 eV.", "Light of 589 nm lies above the direct gap, so the index there is the real part of a complex one, which we haven't tested and which can change fast with the wavelength. The mean index rises by 0.8288 from 656 to 486 nm, for an Abbe number of 2.5, which doesn't count, since the crystal absorbs at or near those wavelengths.", "Sunlight (AM1.5G) offers 21.8 mA/cm² above the band gap of 1.72 eV, of which a film 500 nm thick on a mirror, with no reflection at its front, absorbs 15.0 by direct transitions. With only the radiative loss of a perfect absorber with that gap, a film's efficiency would be 19.5%. That is as uncertain as the absorption near the edge.", "The shift exceeds the gap that it corrects, so the strength of the absorption near the edge is uncertain. Where that absorption is strong, the index is uncertain too, even at long wavelengths. In a magnet one shift for all transitions is crude, and those within an ion's own shell, which colour many such crystals, are missing. With Pu, spin–orbit coupling could lower the edge by anything from almost nothing to about 1.2 eV, and no value from this spectrum is corrected for that. If p, d or f levels of Pu form a band edge, spin–orbit coupling mixes them, which can brighten a weak or forbidden transition, though not one that parity forbids, and can shrink the spread between polarisations. r²SCAN+U misplaces the f levels of Pu, so the transitions from or to them are unreliable.", "The remaining notes are on the crystal's structure and ground state.", "The ground state's moments on plutonium are the spins alone, without the orbital moments that spin–orbit coupling brings. The real moments on plutonium, and their order, may be quite different, or they may vanish."]}, "run_times": {"this_property": ["HSE06 single point with band energies, 2 runs (30 atoms, 36 k-points, bands at 4 k-points, spin-polarised): 8.2 min to 2.2 h each on 32 vCPUs.", "PBEsol+U single point, 2 runs (30 atoms, 9 k-points, spin-polarised): 15 to 25 s each on 4 vCPUs (AMD EPYC).", "PBEsol+U search for the lowest filling of the orbitals (30 atoms, 9 k-points, spin-polarised, light settings): 7.8 min on 4 vCPUs (AMD EPYC).", "r²SCAN+U single point with independent-particle optics, 2 runs (30 atoms, 72 k-points, spin-polarised): 36 s (1 k-point for the optics, 128 empty bands) and 76 min (184 empty bands, k·p interpolation between the k-points) on 16 vCPUs (AMD EPYC).", "Together these used 96 vCPU-hours."]}}